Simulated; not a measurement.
{"formula": "NaCuS2", "space_group": "Pnnm", "property": "Bader charges", "method": {"name": "r²SCAN, with Bader's analysis of the density", "program": "our DFT code", "known_error": "In our tests on over 100 crystals, our DFT code's and VASP's mean charges of an element differed by 0.01 e in the median, and by about 0.3 e at most, in perchlorates, where our DFT code's match a calculation with all the electrons."}, "notes": ["A Bader charge is not an oxidation state: in a salt it's usually smaller, and in an alloy it also counts how the atoms share the space.", "Our own script averages the atoms' charges, and gives any maximum of the density on a bond between two like atoms of a non-metal or metalloid to those atoms.", "The remaining notes are on the crystal's structure and ground state.", "r²SCAN puts Cu's and Ag's filled d levels too high, so such a compound's gap is typically 0.6 to 1.1 eV too narrow, and can close."], "structure": {"cell": {"a": 6.561, "b": 7.166, "c": 3.35}, "sites": [["Na", "2a", 0, 0, 0], ["Cu", "2d", 0, 0.5, 0.5], ["S", "4g", 0.1666, 0.3673, 0]], "relaxed_in": "r²SCAN", "starting_structure": "a calculated one from the Alexandria database"}, "values": {"mean_charges_e": {"Na": 0.86, "Cu": 0.68, "S": -0.77}, "mean_basin_volumes_Å3": {"Na": 9.3, "Cu": 12.4, "S": 28.5}}, "ground_state": {"method": "r²SCAN", "program": "our DFT code", "energy_above_hull_meV_per_atom": 33, "magnetic_order": "none"}, "run_times": {"this_property": ["Our DFT code, r²SCAN single point with Bader charges (8 atoms, 270 k-points): 21 s on 4 vCPUs (Intel Xeon)."]}}